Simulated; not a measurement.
{"formula": "CoNiZnAl", "space_group": "P4mm", "property": "magnetic ground state among collinear orders", "method": {"name": "r²SCAN", "program": "dft", "known_error": "On metals of V to Ni other than oxides and halides in our tests, it told rightly whether a magnet has a net moment or is an antiferromagnet in 82 of 96, made strong magnets' net moments 14% too large on average, and gave moments to 13 of 22 that have no magnetic order. Its competing phases and elements may have used any of our builds. Put on one zero, their energies agreed within 0.13 meV per atom in nine of ten, but about one magnetic run in fifty ended in another state."}, "notes": ["The moments are spins alone, and a site's is that within a sphere whose radius is about 0.4 of its atom's shortest bond.", "r²SCAN puts the magnetic metals Cr, Fe and Co too low in energy beside many of their compounds, so one that has been made can seem unstable, most of all where that element is among its competing phases.", "Plain r²SCAN's moments in the antiferromagnetic metals that we tested were about right where the measured ones are large, but 1 to 2 μB too high where those are about 2 μB or less. Plain r²SCAN also gives moments, small or large, to many metals that have no magnetic order."], "caution": "Some of these results are doubtful; see the notes after them.", "structure": {"cell": {"a": 2.846, "c": 5.735}, "sites": [["Co", "1a", 0, 0, 0], ["Ni", "1a", 0, 0, 0.4915], ["Zn", "1b", 0.5, 0.5, 0.7471], ["Al", "1b", 0.5, 0.5, 0.2422]], "relaxed_in": "r²SCAN", "starting_structure": "a calculated one from the Alexandria database"}, "values": {"magnetic_order": "antiferromagnetic", "kind_of_order_is_decided_in_this_method": true, "net_moment_μB_per_formula_unit": 0.0, "site_moments_μB": {"Co": [0.97, -0.97], "Ni": [0.14, -0.14]}, "list_of_orders": [{"order": "the ground state's order (spins opposed in all of the Co–Co pairs at 2.85 Å and none at 5.74 Å)", "energy_meV_per_magnetic_atom": -53}, {"order": "spins opposed in all of the Co–Co pairs at 2.85 Å and all at 5.74 Å", "energy_meV_per_magnetic_atom": -29}, {"order": "spins opposed in half of the Co–Co pairs at 2.85 Å and all at 5.74 Å (0.8 μB on Co)", "energy_meV_per_magnetic_atom": -8.7}, {"order": "no moments", "energy_meV_per_magnetic_atom": 0}]}, "ground_state": {"method": "r²SCAN", "program": "dft", "energy_above_hull_meV_per_atom": 35}, "notes_on_the_results": {"notes": ["By their coarse meshes of k-points, the list's energies can be several meV off.", "Spins are opposed in all of the Co–Co pairs at 2.85 Å and in none at 4.02 Å. The spins form alternating (110) layers, 2.0 Å apart.", "This is the lowest state found from 13 collinear starts. The list's distances and energies, per Co, are from rougher runs with fewer k-points, on one structure close to the final one. With the two compared states relaxed and with the full k-points, this state lies 43 meV per Co below the state without moments."]}}